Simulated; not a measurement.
{"formula": "Ba4Al3Ge5", "space_group": "P-6m2", "property": "surface energy and work function", "of": {"face": "(0 0 0 1)", "terminations": ["AlGe, with Ba at 2.59 Å, AlGe at 5.18 Å and Ba at 7.78 Å beneath it as cut", "Ba, with 2 Ge at 2.44 Å beneath it as cut"]}, "method": {"name": "r²SCAN on a slab", "program": "dft", "known_error": "In our r²SCAN tests, work functions were 0.2 eV too low on average and up to 0.7 (37 faces of 16 crystals), and five elements' mean surface energies within 21% of measurement; compounds' are untested."}, "notes": ["The surface stress is rough: in our test on one face of a metal, it went from 0.8 to 1.9 N/m with the mesh and the thickness.", "The cut breaks 18.1 Ba–Al (3.67 Å) and 18.1 Ba–Ge (3.64 Å) bonds per nm², for the two new faces together.", "The slab's two sides differ, so its energy and stress are their means, and any pair of numbers is in the order of the terminations.", "The slab is bare and stoichiometric. A learned potential (PET-OMat) chose its cut and starting positions, from which r²SCAN relaxed it, with its middle held. A reconstruction may have been missed, and no other thickness was tried."], "structure": {"cell": {"a": 4.37, "c": 20.544}, "sites": [["Ba", "2g", 0, 0, 0.1263], ["Ba", "2g", 0, 0, 0.3812], ["Al", "1c", "1/3", "2/3", 0], ["Al", "2i", "2/3", "1/3", 0.2513], ["Ge", "1d", "1/3", "2/3", 0.5], ["Ge", "1e", "2/3", "1/3", 0], ["Ge", "1f", "2/3", "1/3", 0.5], ["Ge", "2h", "1/3", "2/3", 0.2533]], "relaxed_in": "r²SCAN", "starting_structure": "a calculated one, made by putting other elements into a structure from the Materials Project or the Crystallography Open Database and relaxing it with the learned potential PET-OMat", "slab": {"atoms": 12, "thickness_A": 20.5, "surface_cell": {"a": 4.37, "b": 4.37, "gamma": 120.0}}}, "values": {"mean_surface_energy_J_per_m2": 0.78, "work_function_eV": [4.56, 2.97], "mean_tensile_surface_stress_averaged_over_directions_N_per_m": 1.2, "outer_atoms_move_out_from_slab_middle_A": [{"Al": 0.2, "Ge": -0.17}, {"Ba": 0.03}]}, "ground_state": {"method": "r²SCAN", "program": "dft", "energy_above_hull_meV_per_atom": 34, "magnetic_order": "none"}, "notes_on_the_results": {"notes": ["Another cut of this face gives 0.83 J/m², as the mean of its two sides."]}, "run_times": {"this_property": ["The learned potential PET-OMat, first guess at the structure, which DFT may not use (12 atoms): 11 s on 4 vCPUs (AMD EPYC).", "The learned potential PET-OMat, screening and relaxations of candidate slabs, 3 runs (at most 112 atoms): from 42 s (1 face) to 5.2 min (14 faces) on 16 vCPUs, summing to 6.9 min.", "r²SCAN relaxation in a fixed cell, 5 runs (cell with vacuum): from 9 s (12 atoms, 81 k-points, 5 steps) to 2.3 min (48 atoms, 18 k-points, 6 steps) on 16 vCPUs, summing to 5.4 min.", "r²SCAN single point, 6 runs: from 27 s (12 atoms, 676 k-points) to 4.3 min (48 atoms, 39 k-points, cell with vacuum) on 16 vCPUs (Intel Xeon), summing to 10 min.", "r²SCAN single point, 2 runs (12 atoms, 169 k-points, cell with vacuum): 29 to 32 s each on 4 vCPUs (AMD EPYC).", "Together these used 6.0 vCPU-hours.", "These runs were for 5 cuts of its faces together."]}}